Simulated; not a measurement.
{"film": "amorphous In–Ga–Zn oxide (In:Ga:Zn = 1:1:2)", "defect": "one added O", "series": "Added O atoms in amorphous In–Ga–Zn oxide (In:Ga:Zn = 1:1:2), from site to site", "method": "Plane-wave PAW DFT in our DFT code, at the one k-point (¼, ¼, ¼) and at the film's own fixed lattice. r²SCAN found the structures, with the middle of a smooth cutoff at 330 eV in the searches and then at 540 eV. HSE06, DD-PBE0 and HISS are single points at those structures, at 510 eV. DD-PBE0 has 1/ε∞ = 0.28 of exact exchange, by the film's calculated ε∞, and HISS is a double range-separated hybrid. An even number of electrons was relaxed without spin, and then tested for a lower magnetic state in r²SCAN, but in the hybrids only at a peroxide's saddles with a narrow gap. \"HSE06, relaxed\" is no single point, but has each structure converged again in HSE06. At each charge DFT relaxed starting structures about the site. Where a first round of those gave a form of the wanted sort, with an even number of electrons, a learned potential proposed more. The lowest form of that sort was taken, which needn't be the lowest in the cell. Where hops were searched, it then settled, step by step, into any lower minimum that it reaches with its charge kept, either over less than 0.2 eV or, if that minimum is no hop away, by a way no higher than its lowest hop. The film wasn't annealed about it. At −2 the added O is an oxide ion like the rest, and is taken to be the one that is left over when all O are matched to the perfect film's sites by the least movement. At 0 two O are bonded, as a peroxide. The first starts lay within about 3.5 Å of the chosen O, and were followed wherever they relaxed to. The charge −1, which has one hole within 4.2 Å of the added O, was searched from their forms. A single hole counts as trapped if two atoms have at least 0.45 of its spin in r²SCAN, by Hirshfeld's moments. r²SCAN tends to spread a hole, and to distort the film too little about it. It may find none where a hybrid would, and the hybrids' single points may bind one too weakly. That, or a missed form, would make the correlation energy U too low. So a hole was also relaxed in HSE06 directly, with the metals pushed back from one O near the defect, and the spin set there. It began from r²SCAN's lowest minimum, or from the form with no hole, and r²SCAN's starts may include its result. In \"HSE06, relaxed\", levels and comparisons between sites take the lower of the two forms, unless that hole went over 4.2 Å away. Where it's over 0.1 eV the lower, those comparisons leave out the other methods' values that involve this charge, as a film's means always do. They leave out those values in every method where HSE06's hole didn't stay at the defect, and r²SCAN's lies over 0.2 eV above one that spread or went elsewhere. A formation energy has the Fermi level at the same method's conduction edge, counts O from ½O₂ at rest, and has Kumagai and Oba's correction for a charge's images. A level (q/q′) is the Fermi level at which those charges' lowest forms tie. Unless they say otherwise, levels are counted from the same method's conduction edge in the perfect cell, with its atoms at rest, so a positive one is in the band. The valence edge is that cell's highest filled level, and a level under it means that the holes would rather be in the band. Two charges' forms may lie at different places, and what is calculated from both then includes the energy of that move. The edges are from a 2×2×2 mesh through Γ. Electrons that spread over more than a quarter of the atoms are the band's, and give no value. Atoms' charges and spins, lengths and harmonic wavenumbers are r²SCAN's, the last with all but the defect's own atoms held. A free energy adds the ideal gases, those atoms' modes and an O₂'s spin states, less the chosen O's three modes for each O of the film that those atoms include or replace, and no other change in the film's vibrations or edges. To see whether the glass itself had relaxed, each of r²SCAN's forms was undone and relaxed, which can miss a gain. A form one hop away wasn't, and may include one. It's the end of a hop that was recorded, and others may end lower. In, Ga and Zn count as bonded to O, F or N within 2.65, 2.35 and 2.5 Å, and to Cl within 0.35 more. Two anions are bonded within 2.1 Å, or 2.3 with Cl. A metal's count of O leaves out an added O₂. Its bond to O is broken or made if it passes that length by 0.15 Å on both sides. Coordinates are in Å from the middle of the defect's anions, or from the O that has most of a lone hole, as are a form's distances to the chosen site and to other forms. The film's change leaves out any atom that is added or taken out, with its bonds.", "film's_making": "The film is modelled by 8 cubic, periodic and stoichiometric cells of 162 atoms, with no surface and no hydrogen of their own. A learned potential cooled each from a melt, at 30 K/ps from 1,900 to 700 K, at no pressure. Most compositions were cooled more slowly, but those like this one then tend to crystallise. r²SCAN relaxed the cells to zero pressure, though a cube keeps a shear stress of about 1 GPa, and aged them: it put a vacancy (neutral, and +2) or a proton at each O, or a hydride beside each metal atom, relaxed, undid that and relaxed again, and kept any form that was over 0.04 eV lower with no O–O or metal–metal bond. A wider search can still find lower ones. A sputtered or ALD film isn't made so, and its structure may differ.", "known_errors": "At 30 sites of ten such defects in three compositions, r²SCAN's search was repeated with up to twice the starts and other random shakes. Of their 55 forms, 51 kept their energy within 0.05 eV. The other four differed by 0.3 to 0.5 eV (20 to 35% of r²SCAN's mean gap), two each way, so a search can miss a lower form. In cells four times as large, relaxed again in r²SCAN at the lower cutoff and with no new search, 55 formation energies moved by 0.13 eV, and 39 levels by 0.12 (root mean squares; both about 9% of that gap). Those of charged added O, of two holes and of two trapped electrons moved by up to 0.5. At the same structures, 16 r²SCAN levels differed in VASP by 0.04 eV, and 47 formation energies by 0.08 (root mean squares; 3 and 6% of that gap). From each method's conduction edge, 27 two-electron levels of added O, and of N, F or Cl in an O's place, lay on average 0.60 eV higher in r²SCAN than in the RPA with G₀W₀'s edge, and 0.42 higher in HSE06 (20 and 14% of G₀W₀'s gap). DD-PBE0's and HISS's differed from the RPA's by 2 and 4% of it (root mean squares).", "lab_check": "No energy or level of this defect in an amorphous film was compared with a measurement, so those and their trends with composition are unchecked. We found no sound measured energy of a peroxide of In, Ga or Zn. In crystals, the enthalpies of making Li₂O₂, SrO₂ and BaO₂ from their metals' oxides and O₂ were compared with measured ones, at 298 K and with r²SCAN's harmonic modes. HSE06's were too high by 0.29 eV for each added O (a root mean square; 49% of their size), which misses our bar of 0.2 eV, DD-PBE0's by 49%, HISS's by 41% and r²SCAN's by 27%. HSE06's changes between metals were off by 17% of the measured changes, within our bar of 50%. HSE06's gap of amorphous InGaZnO₄ is 21% under measured ones, and DD-PBE0's and HISS's are 8 to 9% over.", "cell": {"atoms": "In18 Ga18 Zn36 O90", "side_Å": 12.79, "film's_density_g/cm³": 5.67}, "site": "cell 2, site 115, an O that was chosen at random, apart from its cell's others", "cell's_gap_eV": {"r²SCAN": 1.35, "HSE06": 2.46, "DD-PBE0": 3.45, "HISS": 3.37, "HSE06, relaxed": 2.51}, "calculated_static_permittivity_in_the_correction": 11.5, "charges": [{"charge": "0", "starting_structures": "54", "it_is": "a peroxide ion", "bonds": ["O–O at 1.512 Å"], "its_anions": [{"atom": "O", "its_metals_(and_how_many_O_each_has)": "Ga at 1.94 Å (4 O), Zn at 1.98 Å (4 O), Zn at 2.24 Å (4 O)", "Bader_charge_e": -0.77}, {"atom": "O", "its_metals_(and_how_many_O_each_has)": "Zn at 2.09 Å (4 O), Zn at 2.22 Å (4 O)", "Bader_charge_e": -0.68}], "from_the_chosen_site_Å": 4.06, "film's_change": {"furthest_move": "Zn by 0.79 Å", "move_over_0.5_Å": "1 Zn", "bonds_broken": "1 In–O and 1 Zn–O"}, "atoms_within_3.5_Å_xyz": "O -0.36 0.02 -0.67; O 0.36 -0.02 0.67; Zn 0.17 1.91 -0.92; Ga -0.48 -1.90 -0.97; Zn 2.17 -0.93 0.17; Zn -1.34 0.02 2.10; Zn -2.42 0.89 -0.76; O 1.33 -2.19 -1.02; O -1.06 -2.48 0.68; O -2.92 0.06 0.92; O 0.97 3.06 0.47; O -1.68 2.61 -1.19; O -0.58 1.60 2.91; In 0.32 -2.65 2.22", "its_own_atoms'_wavenumbers_cm⁻¹": [824, 538, 360, 293, 259, 178], "formation_energy_eV": {"r²SCAN": 0.68, "HSE06": 0.86, "DD-PBE0": 0.85, "HISS": 0.79, "HSE06, relaxed": 0.85}, "to_add_for_a_free_energy_eV": {"against": "0.2 bar of O₂"}}, {"charge": "−1", "starting_structures": "16, of which 5 spread the hole over many atoms and 6 trapped their charge on other atoms", "its_anions": [{"atom": "O", "its_metals_(and_how_many_O_each_has)": "Zn at 1.97 Å (5 O), Zn at 1.97 Å (4 O), Zn at 2.08 Å (4 O), Zn at 2.42 Å (4 O)", "Bader_charge_e": -1.15, "spin": 0.27}], "atoms_with_at_least_0.1_of_the_hole's_spin": [{"atom": "O", "its_metals_(and_how_many_O_each_has)": "Ga at 1.85 Å (4 O), Zn at 1.91 Å (5 O), Zn at 1.96 Å (4 O)", "Bader_charge_e": -1.12, "spin": 0.3, "is_the_defect's_own_atom": false}, {"atom": "O", "its_metals_(and_how_many_O_each_has)": "Zn at 1.97 Å (5 O), Zn at 1.97 Å (4 O), Zn at 2.08 Å (4 O), Zn at 2.42 Å (4 O)", "Bader_charge_e": -1.15, "spin": 0.27, "from_the_first_Å": 2.57, "is_the_defect's_own_atom": true}], "from_the_chosen_site_Å": 5.03, "film's_change": {"furthest_move": "O by 1.15 Å", "move_over_0.5_Å": "1 O and 2 Zn", "bonds_broken": "3 Zn–O", "bonds_made": "1 Zn–O"}, "atoms_within_3.5_Å_xyz": "O 0.00 0.00 0.00; Zn -0.35 1.24 -1.48; Zn 1.52 -1.14 -0.50; Zn 0.37 1.63 1.24; Zn -2.01 -0.24 1.32; O -1.31 -0.25 -2.20; O 0.29 2.76 -0.33; O -1.26 1.33 2.18; Ga -1.12 -2.03 -1.73; O 0.71 -2.35 -1.79; O 1.68 -2.30 1.11; O -0.15 -1.22 2.81; O 2.02 1.14 2.12; O -1.68 -2.66 -0.07; In -0.34 -2.91 1.51; O 3.34 -0.54 -0.57", "formation_energy_eV": {"r²SCAN": -0.27, "HSE06": 0.17, "DD-PBE0": -0.22, "HISS": -0.15, "HSE06, relaxed": -0.02}, "of_which_the_images'_correction_in_r²SCAN_eV": 0.1, "the_hole_as_it_relaxed_in_HSE06_directly,_with_that_method's_lengths_and_spins": {"its_anions": [{"atom": "O", "its_metals_(and_how_many_O_each_has)": "Zn at 1.97 Å (4 O), Zn at 2.13 Å (5 O), Zn at 2.15 Å (4 O)", "spin": 0.54}], "atoms_with_at_least_0.1_of_the_hole's_spin": [{"atom": "O", "its_metals_(and_how_many_O_each_has)": "Zn at 1.97 Å (4 O), Zn at 2.13 Å (5 O), Zn at 2.15 Å (4 O)", "spin": 0.54, "is_the_defect's_own_atom": true}, {"atom": "O", "its_metals_(and_how_many_O_each_has)": "Ga at 1.84 Å (4 O), Zn at 1.92 Å (5 O), Zn at 1.97 Å (4 O)", "spin": 0.38, "from_the_first_Å": 2.29, "is_the_defect's_own_atom": false}], "from_the_chosen_site_Å": 4.99, "from_the_other_charges'_forms_Å": {"0": 1.0, "−2": 1.3}, "film's_change": {"furthest_move": "O by 0.89 Å", "move_over_0.5_Å": "1 O and 3 Zn", "bonds_broken": "1 In–O and 3 Zn–O", "bonds_made": "1 Zn–O"}, "formation_energy_eV": {"HSE06, relaxed": -0.02}}}, {"charge": "−2", "starting_structures": "48", "it_is": "an oxide ion", "its_anions": [{"atom": "O", "its_metals_(and_how_many_O_each_has)": "Zn at 1.90 Å (4 O), Zn at 1.95 Å (4 O), Zn at 2.00 Å (4 O), In at 2.27 Å (6 O)", "Bader_charge_e": -1.31}], "from_the_chosen_site_Å": 6.1, "film's_change": {"furthest_move": "Zn by 0.72 Å", "move_over_0.5_Å": "2 Zn and 1 O", "bonds_broken": "3 Zn–O"}, "atoms_within_3.5_Å_xyz": "O 0.00 0.00 0.00; Zn 0.58 -1.74 -0.51; Zn -1.19 0.72 -1.37; Zn -0.82 1.22 1.36; In 2.06 0.57 0.78; O -0.99 2.42 -0.16; O 0.80 0.75 2.44; O 2.40 -1.08 -0.50; O -2.48 -0.63 -1.42; O 2.24 1.65 -1.09; O 0.45 -2.72 1.26; Zn 0.61 2.65 -1.54; O -0.54 -2.83 -1.60; O -0.66 1.86 -2.85; In 0.82 -1.57 3.02; O -2.47 0.94 2.29", "its_own_atoms'_wavenumbers_cm⁻¹": [614, 472, 287], "formation_energy_eV": {"r²SCAN": -1.11, "HSE06": -1.33, "DD-PBE0": -2.21, "HISS": -2.38, "HSE06, relaxed": -1.39}, "of_which_the_images'_correction_in_r²SCAN_eV": 0.53, "to_add_for_a_free_energy_eV": {"against": "0.2 bar of O₂", "100 °C": 0.39}}], "between_the_charges'_forms_in_r²SCAN_Å": {"0 and −1": 1.0, "0 and −2": 2.1, "−1 and −2": 1.3}, "levels_from_the_conduction_edge_eV": {"(0/−2)": {"r²SCAN": -0.89, "HSE06": -1.09, "DD-PBE0": -1.53, "HISS": -1.59, "HSE06, relaxed": -1.12}, "(0/−1)": {"r²SCAN": -0.95, "HSE06": -0.69, "DD-PBE0": -1.06, "HISS": -0.94, "HSE06, relaxed": -0.87}, "(−1/−2)": {"r²SCAN": -0.84, "HSE06": -1.5, "DD-PBE0": -1.99, "HISS": -2.23, "HSE06, relaxed": -1.37}}, "those_levels_over_the_valence_edge_eV": {"(0/−2)": {"r²SCAN": 0.46, "HSE06": 1.37, "DD-PBE0": 1.92, "HISS": 1.79, "HSE06, relaxed": 1.38}, "(0/−1)": {"r²SCAN": 0.41, "HSE06": 1.77, "DD-PBE0": 2.39, "HISS": 2.43, "HSE06, relaxed": 1.63}, "(−1/−2)": {"r²SCAN": 0.52, "HSE06": 0.97, "DD-PBE0": 1.46, "HISS": 1.14, "HSE06, relaxed": 1.13}}, "correlation_energy_U,_the_second_electron's_level_less_the_first's_eV": {"r²SCAN": 0.11, "HSE06": -0.8, "DD-PBE0": -0.93, "HISS": -1.29, "HSE06, relaxed": -0.5}, "stablest_of_these_charges_at_the_conduction_edge,_before_any_hop": {"r²SCAN": "−2", "HSE06": "−2", "DD-PBE0": "−2", "HISS": "−2", "HSE06, relaxed": "−2"}, "those_methods_agree_on_it": true, "notes": ["At charge −2, this is the form into which it settled while its hops were searched, 0.03 eV under the first search's lowest in r²SCAN."], "note_on_the_runs": "A run of rough relaxations has up to four, with the time of all and the steps of the longest.", "run_times": ["rough r²SCAN relaxations of a search, in our DFT code, 49 runs (162 to 163 atoms): 83 to 1,222 s each on 4 vCPUs (AMD EPYC, AMD EPYC 9755, Intel Xeon).", "relaxations with a learned potential, and not DFT, 2 runs (163 atoms): 3 to 6 s each on one shared H100.", "r²SCAN relaxation and single point, in our DFT code, 6 runs (162 to 163 atoms): 194 to 502 s each on 8 vCPUs (AMD EPYC, AMD EPYC 9755, Intel Xeon).", "single points in HSE06, DD-PBE0, HISS, with the search for lower states, in our DFT code, 4 runs (163 atoms): 40 to 128 s each on one H100.", "HSE06 relaxation and single point, in our DFT code, 5 runs (163 atoms): 22 to 59 s each on one H100.", "r²SCAN force constants by finite differences, in our DFT code, 4 runs (162 to 163 atoms): 140 to 970 s each on 8 vCPUs (AMD EPYC, Intel Xeon).", "the molecule O₂ in each method, in our DFT code (2 atoms): 54 s on one H200.", "HSE06 relaxation and single point, in our DFT code, 2 runs (163 atoms): 611 to 2,022 s each on 16 vCPUs (AMD EPYC, AMD EPYC 9755).", "single points in HSE06, DD-PBE0, HISS, with the search for lower states, in our DFT code (163 atoms): 856 s on 16 vCPUs (AMD EPYC).", "rough r²SCAN relaxations of a search, in our DFT code (162 atoms): 45 s on 8 vCPUs (AMD EPYC).", "single points in HSE06, DD-PBE0, HISS, with the search for lower states, in our DFT code (162 atoms): 46 s on one H200.", "HSE06 relaxation and single point, in our DFT code (162 atoms): 19 s on one H200.", "single points in r²SCAN, HSE06, DD-PBE0, HISS, with the search for lower states, in our DFT code (162 atoms): 120 s on one H200.", "single points in HSE06, with the search for lower states, in our DFT code (162 atoms): 39 s on one H200."]}